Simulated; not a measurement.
{"guest": "Mo", "face": "CoAl(110)", "about": "Mo in place of Al, from the face inwards. That bears on whether it gathers at the face of a growing film of CoAl, or is buried in it. The face was cut from the crystal with a = 2.84 Å, with Al and Co outermost. It's the face that NiAl and RhAl have lowest in rev-vdW-DF2, and its surface energy is 5% above that of CoAl's own lowest, (210), at the middle of the film's range of chemical potentials. In r²SCAN+rVV10 a thinner clean slab has a lower magnetic state, which isn't used.", "method": "Plane-wave PAW DFT in VASP 6.6.1, with its usual datasets at 450 eV. rev-vdW-DF2 made the structures, from the proposals of the learned potential PET-MAD. RPBE, BEEF-vdW and r²SCAN+rVV10 are single points on those, with all lengths scaled to each one's own lattice. The face is an ideal one, in a small cell with no other defect, and energies are electronic unless they say otherwise. The slab is Al36Co36, 10.1 Å thick with its lowest 24 atoms held, in a cell of 0.68 nm² by 23.5 Å. Its k-mesh is 3×3 for structures and 4×4 shifted for energies, which are extrapolated from a Gaussian smearing of 0.2 eV, and have a dipole correction. The slab's runs have no spin, and each state was tested for a magnet from one start in rev-vdW-DF2. Against rev-vdW-DF2's, lengths are +1.3% in RPBE, +0.7% in BEEF-vdW, -0.7% in r²SCAN+rVV10. The guest is counted from solid Mo, and the atom that it replaces from solid Al, which needn't be in equilibrium with this compound.", "search": "One Al atom was replaced in each of 3 of its planes. At each site, PET-MAD relaxed 32 starts up to 1.5 Å off the site, and DFT the lowest one or two that stayed within 2.4 Å of it and left the other atoms on theirs. Any structure in which whole planes of the film had slid was set aside, even if lower, since these values are for the unfaulted film. The guest may be lower between the atoms, on top of the face, or where a neighbour has filled the site, none of which is sought here, and nor is any barrier.", "known_errors": ["Our check against measurements, mostly quoted ones, had only lone atoms in pure metals, with no halogen and only two on a lattice site. It added the interstitials' zero-point energies. For the deepest H's energy against the enthalpy of solution in the bulk, in 14 cases (H), rev-vdW-DF2 was off by a mean 0.11 eV (24% of their mean size), and by 21% in the changes between them, which met our mark. The first figure is 42% in RPBE, 52% in BEEF-vdW and 23% in r²SCAN+rVV10. For the face's state against the deepest, beside the enthalpy of segregation, in 15 cases (C, S, Si and H), rev-vdW-DF2 was off by a mean 0.29 eV (23% of their mean size), and by 56% in the changes between them, which missed our mark. The first figure is 25% in RPBE, 25% in BEEF-vdW and 30% in r²SCAN+rVV10. Those on a lattice site were off by 0.70 eV (50%) and 0.75 eV (79%), against measurements that we had marked beforehand as weak.", "In random samples, the differences between a case's states and tops moved by a mean 0.01 eV (1% of their mean size) and at most 0.10 eV, in 174 cases, with two more k-points each way in rev-vdW-DF2. Lone atoms' formation energies then moved by a mean 0.01 eV (1% of their mean size) and at most 0.14 eV, in 171 cases. The Bader charges' grid wasn't tested.", "Our DFT code, a second code with its own datasets, differed on the energies between states and tops by a mean 0.02 eV (1% of their mean size) and at most 0.14 eV, in 122 cases, and in r²SCAN+rVV10 by a mean 0.02 eV (1% of their mean size) and at most 0.15 eV, in 122 cases. It didn't repeat the formation energies.", "On lattice sites, a larger slab moved those differences in rev-vdW-DF2 by a mean 0.11 eV (13% of their mean size) and at most 0.53 eV, in 18 cases, and the formation energies by a mean 0.09 eV (5% of their mean size) and at most 0.59 eV, in 20 cases.", "Between the atoms, a larger slab moved those differences in rev-vdW-DF2 by a mean 0.08 eV (4% of their mean size) and at most 0.37 eV, in 9 cases, and the formation energies by a mean 0.05 eV (4% of their mean size) and at most 0.20 eV, in 9 cases.", "With three times the starts, on the same potential, 1 of 119 states and 1 of 15 tops were new or over 0.05 eV lower."], "sites": [{"site_under_the_outermost_atoms_Å": 0.0, "the_guest_lies": "in the site", "formation_energy_eV": {"rev-vdW-DF2": 1.52, "RPBE": 1.45, "BEEF-vdW": 1.56, "r²SCAN+rVV10": 1.64, "range": "0.19 eV, 12% of their mean size", "signs": "agree"}, "energy_over_that_at_4.1_Å_eV": {"rev-vdW-DF2": -0.16, "RPBE": -0.18, "BEEF-vdW": -0.23, "r²SCAN+rVV10": -0.39, "range": "0.23 eV, 96% of their mean size", "signs": "agree"}, "in_rev-vdW-DF2": {"move_off_the_site_Å": 0.07, "height_over_the_clean_face's_outermost_atoms_Å": -0.07, "nearest_neighbours_Å": {"Co": [2.43, 2.43, 2.44, 2.44, 2.48, 2.48], "Al": [2.86, 2.86, 2.89, 2.89]}, "bader_charge_e": 0.35, "largest_move_of_a_film_atom_Å": 0.09, "it_and_its_neighbours_Å": "Mo 0.00 0.00 -0.07; Co 1.38 1.99 -0.20; Co -1.38 -1.99 -0.20; Co -2.33 0.68 -0.20; Co 2.34 -0.68 -0.20; Co -0.47 1.34 -2.10; Co 0.47 -1.34 -2.10; Al -0.95 2.69 0.09; Al 0.95 -2.69 0.09; Al 1.91 0.67 -2.13; Al -1.91 -0.67 -2.13"}}, {"site_under_the_outermost_atoms_Å": 2.1, "the_guest_lies": "in the site", "formation_energy_eV": {"rev-vdW-DF2": 1.1, "RPBE": 1.08, "BEEF-vdW": 1.24, "r²SCAN+rVV10": 1.36, "range": "0.28 eV, 23% of their mean size", "signs": "agree"}, "energy_over_that_at_4.1_Å_eV": {"rev-vdW-DF2": -0.58, "RPBE": -0.55, "BEEF-vdW": -0.56, "r²SCAN+rVV10": -0.67, "range": "0.12 eV, 20% of their mean size", "signs": "agree"}, "in_rev-vdW-DF2": {"move_off_the_site_Å": 0.11, "height_over_the_clean_face's_outermost_atoms_Å": -2.01, "nearest_neighbours_Å": {"Co": [2.34, 2.34, 2.45, 2.45, 2.46, 2.46, 2.54, 2.54]}, "bader_charge_e": 0.44, "largest_move_of_a_film_atom_Å": 0.08, "it_and_its_neighbours_Å": "Mo 0.00 0.00 -2.01; Co 0.49 -1.36 -0.17; Co -0.49 1.36 -0.17; Co -1.41 -2.00 -2.12; Co 1.41 2.00 -2.12; Co -2.36 0.67 -2.12; Co 2.36 -0.67 -2.12; Co -0.47 1.34 -4.12; Co 0.47 -1.34 -4.12"}}, {"site_under_the_outermost_atoms_Å": 4.1, "the_guest_lies": "in the site", "formation_energy_eV": {"rev-vdW-DF2": 1.68, "RPBE": 1.63, "BEEF-vdW": 1.79, "r²SCAN+rVV10": 2.03, "range": "0.40 eV, 22% of their mean size", "signs": "agree"}, "in_rev-vdW-DF2": {"move_off_the_site_Å": 0.04, "height_over_the_clean_face's_outermost_atoms_Å": -4.08, "nearest_neighbours_Å": {"Co": [2.42, 2.42, 2.45, 2.45, 2.45, 2.45, 2.48, 2.48], "Al": [2.86, 2.86, 2.86, 2.86, 2.89, 2.89]}, "bader_charge_e": 0.41, "largest_move_of_a_film_atom_Å": 0.07, "it_and_its_neighbours_Å": "Mo 0.00 0.00 -4.08; Co -0.48 1.34 -2.12; Co 0.48 -1.34 -2.12; Co 1.41 2.00 -4.12; Co -1.41 -2.00 -4.12; Co -2.36 0.67 -4.12; Co 2.36 -0.67 -4.12; Co 0.47 -1.33 -6.12; Co -0.47 1.33 -6.12; Al 1.91 0.68 -2.07; Al -1.91 -0.68 -2.07; Al 0.96 -2.70 -4.11; Al -0.96 2.70 -4.11; Al 1.90 0.67 -6.15; Al -1.91 -0.67 -6.15"}}], "run_times": ["rev-vdW-DF2 single points on a crystal at several volumes in VASP, 3 runs (1 to 2 atoms): 338 to 364 s each on 16 vCPUs (AMD EPYC).", "RPBE single points on a crystal at several volumes in VASP, 3 runs (1 to 2 atoms): 19 to 25 s each on 16 vCPUs (AMD EPYC).", "BEEF-vdW single points on a crystal at several volumes in VASP, 3 runs (1 to 2 atoms): 347 to 420 s each on 16 vCPUs (AMD EPYC).", "r²SCAN+rVV10 single points on a crystal at several volumes in VASP, 3 runs (1 to 2 atoms): 83 to 100 s each on 16 vCPUs (AMD EPYC).", "a search with the learned potential PET-MAD, 4 runs (72 atoms): 30 to 82 s each on 16 vCPUs (AMD EPYC, Intel Xeon).", "rev-vdW-DF2 relaxation of a slab in VASP, with the learned potential PET-MAD choosing the steps, 5 runs (72 atoms): 583 to 778 s each on 16 vCPUs (AMD EPYC, Intel Xeon).", "rev-vdW-DF2 single point on a slab in VASP, with Bader's charges by critic2, 4 runs (72 atoms): 464 to 681 s each on 16 vCPUs (AMD EPYC, Intel Xeon).", "RPBE, BEEF-vdW and r²SCAN+rVV10 single points on a slab in VASP, 4 runs (72 atoms): 1,868 to 3,156 s each on 16 vCPUs (AMD EPYC, Intel Xeon).", "rev-vdW-DF2 test for spin in VASP, 4 runs (72 atoms): 2,920 to 11,513 s each on 16 vCPUs (AMD EPYC, Intel Xeon)."]}